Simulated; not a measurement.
{"formula": "Ba2YMn2F11", "space_group": "P3_2", "property": "Bader charges", "method": {"name": "r²SCAN+U (U = 1.7 eV on Mn), with Bader's analysis of the density", "program": "our DFT code", "known_error": "In our tests on over 100 crystals, our DFT code's and VASP's mean charges of an element differed by 0.01 e in the median, and by about 0.3 e at most, in perchlorates, where our DFT code's match a calculation with all the electrons."}, "notes": ["A Bader charge is not an oxidation state: in a salt it's usually smaller, and in an alloy it also counts how the atoms share the space.", "Our own script averages the atoms' charges, and gives any maximum of the density on a bond between two like atoms of a non-metal or metalloid to those atoms.", "The remaining notes are on the crystal's structure and ground state.", "In our tests on five chlorides and bromides, the gap in r²SCAN with a U was up to 1.5 eV too narrow. We have tested no fluoride, whose gap may be several eV too narrow.", "r²SCAN+U can choose the wrong magnetic order, or give one to a crystal that really has none."], "caution": "The crystal's structure or ground state is in some doubt; see the notes after the results.", "structure": {"cell": {"a": 7.866, "c": 13.421}, "sites": [["Ba", "3a", 0.0183, 0.1498, 0], ["Ba", "3a", 0.211, 0.4985, 0.5311], ["Y", "3a", 0.566, 0.2212, 0.0924], ["Mn", "3a", 0.0648, 0.7307, 0.098], ["Mn", "3a", 0.3999, 0.0478, 0.5876], ["F", "3a", -0.0069, 0.6486, 0.7296], ["F", "3a", 0.0946, 0.6516, 0.2434], ["F", "3a", 0.1754, 0.3144, 0.1978], ["F", "3a", 0.1179, 0.0547, 0.8163], ["F", "3a", 0.2706, 0.6693, 0.0469], ["F", "3a", 0.2868, 0.0426, 0.0143], ["F", "3a", 0.2791, 0.2199, 0.6231], ["F", "3a", 0.3762, -0.0062, 0.1953], ["F", "3a", 0.5004, 0.1079, 0.4324], ["F", "3a", 0.4941, 0.0761, 0.7389], ["F", "3a", 0.6457, 0.3054, 0.9208]], "relaxed_in": "r²SCAN+U (U = 1.7 eV on Mn)", "starting_structure": "a calculated one from the Materials Project"}, "values": {"mean_charges_e": {"Ba": 1.75, "Y": 2.39, "Mn": 1.63, "F": -0.83}, "mean_basin_volumes_Å3": {"Ba": 23.6, "Y": 12.2, "Mn": 10.4, "F": 14.5}}, "ground_state": {"method": "r²SCAN+U", "program": "our DFT code", "energy_above_hull_meV_per_atom": 62, "magnetic_order": "ferrimagnetic"}, "notes_on_the_results": {"notes": ["The remaining notes are on the crystal's structure and ground state.", "The crystal's relaxation moved far from the starting structure.", "Its opposed Mn moments are equal, as in an antiferromagnet, and it counts as ferrimagnetic only because no symmetry relates their sites."]}, "run_times": {"this_property": ["Our DFT code, r²SCAN+U single point with Bader charges (48 atoms, 72 k-points, spin-polarised): 91 s on 16 vCPUs (AMD EPYC)."]}}